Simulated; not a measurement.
{"formula": "Cs2Yb2BiAs", "space_group": "P4mm", "property": "refractive index and optical absorption", "method": {"name": "r²SCAN+rVV10 by independent particles, moved to HSE06's gap, without excitons, local fields, phonons or spin–orbit coupling", "program": "dft", "known_error": "We have no test on compounds of ytterbium, and in our tests on 54 other crystals with direct gaps over 1.2 eV, it missed the refractive index measured below the gap by 3% on average."}, "notes": ["The onsets share the error of HSE06's gap. In our tests on two compounds of divalent ytterbium, HSE06's gap without spin–orbit coupling was 0.3 and 0.85 eV narrower than the measured one.", "HSE06 puts ytterbium's filled 4f levels too high, so a gap that starts from them is too narrow, and far too narrow with the coupling.", "The remaining notes are on the crystal's structure and ground state.", "r²SCAN binds trivalent Yb too weakly, by about 0.6 eV for each Yb atom beyond its usual error, and divalent YbCl₂ by 0.4, in our tests against measurement.", "r²SCAN puts ytterbium's filled 4f states too high, so the real gap may be much wider than r²SCAN's.", "With spin–orbit coupling a gap in r²SCAN+rVV10 is usually too narrow, so it needn't be nearer the real one than the gap without."], "caution": "Some of these results are doubtful; see the notes after them.", "structure": {"cell": {"a": 5.222, "c": 8.666}, "sites": [["Cs", "1a", 0, 0, 0], ["Cs", "1b", 0.5, 0.5, 0.2586], ["Yb", "2c", 0.5, 0, 0.6509], ["Bi", "1a", 0, 0, 0.4421], ["As", "1b", 0.5, 0.5, 0.8087]], "relaxed_in": "r²SCAN+rVV10", "starting_structure": "a calculated one from the Open Quantum Materials Database"}, "values": {"refractive_index_at_long_wavelengths": 2.61, "electronic_permittivity": 6.8, "refractive_index_at_589_nm": 3.12, "refractive_index_at_589_nm_by_polarisation": {"across c": 3.15, "along c": 3.04}, "birefringence_at_long_wavelengths": 0.03, "birefringence_at_589_nm": 0.113, "abbe_number": null, "onset_of_direct_absorption_at_1_per_μm_eV": 1.55, "onset_above_band_gap_eV": 0.12, "onset_of_direct_absorption_at_10_per_μm_eV": 1.93, "direct_absorption_at_589_nm_per_μm": 18, "efficiency_of_an_ideal_solar_cell_0.5_μm_thick_by_direct_absorption_percent": 27.8}, "ground_state": {"method": "r²SCAN+rVV10", "program": "dft", "energy_above_hull_meV_per_atom": 69, "magnetic_order": "none"}, "notes_on_the_results": {"notes": ["The shift to HSE06's gap, of 1.37 eV, is probably set by d or f levels. It would then be false for the other transitions, and this spectrum far from the real one.", "Every transition is moved up by 1.37 eV, which makes the least direct gap 1.52 eV, as in HSE06. The band gap in HSE06 is 1.44 eV, and without phonons nothing is absorbed between the two.", "The transition across r²SCAN+rVV10's least direct gap, at Γ, is weak: its Kane energy 2|p|²/m is 0.03 eV, as a mean over polarisations (0.03 across c and 0.01 along c). That is summed over the 6 transitions within about 0.03 eV of the lowest. The first transition at that point whose mean Kane energy is 1 eV or more lies 1.66 eV higher.", "The polarisations' onsets lie close together: their spread, from where one reaches 1 per μm to where all do, is 0.04 eV.", "Up to 9 eV, the mean ε₂, smoothed by 0.1 eV, has peaks of 6.7 at 2.3 eV, 11 at 4.8 eV and 10 at 5.5 eV.", "Light of 589 nm lies above the direct gap, so the index there is the real part of a complex one, which we haven't tested and which can change fast with the wavelength. The mean index doesn't rise from 656 nm to 486, where it is 3.33 and 2.15, so it has no Abbe number.", "Sunlight (AM1.5G) offers 31.3 mA/cm² above the band gap of 1.44 eV, of which a film 500 nm thick on a mirror, with no reflection at its front, absorbs 26.6 by direct transitions. With only the radiative loss of a perfect absorber with that gap, a film's efficiency would be 27.8%. That is as uncertain as the absorption near the edge.", "The shift exceeds the gap that it corrects, so the strength of the absorption near the edge is uncertain. If p, d or f levels of Bi form a band edge, spin–orbit coupling mixes them, which can brighten a weak or forbidden transition, though not one that parity forbids. r²SCAN+rVV10 misplaces the f levels of Yb, so the transitions from or to them are unreliable.", "Spin–orbit coupling, which is left out, narrows the least direct gap by 0.50 eV, and may move the onsets by as much. A solar cell's efficiency could be far from this one.", "The remaining notes are on the crystal's structure and ground state.", "Spin–orbit coupling takes the ground state's density of states at the Fermi level from 0.00 to 10.88 per eV per atom."]}, "run_times": {"this_property": ["HSE06 single point with band energies (6 atoms, 64 k-points, bands at 1 k-point): 75 s on 16 vCPUs (Intel Xeon).", "r²SCAN+rVV10 single point with independent-particle optics (6 atoms, 128 k-points, 98 bands, k·p interpolation between the k-points): 1.7 min on 4 vCPUs (Intel Xeon).", "r²SCAN+rVV10 single point with independent-particle optics (6 atoms, 128 k-points, 1 k-point for the optics, 19 empty bands): 55 s on 4 vCPUs (Intel Xeon).", "Together these used 31 vCPU-minutes."]}}